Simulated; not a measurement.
{"formula": "HgZnTe2", "space_group": "P-4m2", "property": "point defect", "of": {"defect": "Hg vacancy"}, "method": {"name": "r²SCAN+rVV10 supercell at one k-point, searched from several starting structures in PBEsol, corrected for its size, and set against HSE06's band edges", "program": "VASP 6.6.1, with our DFT code for the band edges and the permittivity, and pydefect 0.10.1 for the correction"}, "notes": ["At a charge of 0 or above, the vacancy's holes can bond the anions around it in many ways. So further starting structures brought those anions together, or moved one towards the empty site. The most promising new structures, if any, were also relaxed in r²SCAN+rVV10, and count where it finds them clearly lower. A still lower one isn't ruled out.", "The remaining notes are on the crystal's structure and ground state.", "The ground state's two gaps alone don't show whether spin–orbit coupling has inverted the bands.", "Without spin–orbit coupling, a narrow gap in r²SCAN+rVV10 of a compound of Sb, Te, Hg or Tl can be too wide as well as too narrow.", "With spin–orbit coupling a gap in r²SCAN+rVV10 is usually too narrow, unless the bands are inverted, so it needn't be nearer the real one than the gap without."], "caution": "Some of these results are doubtful; see the notes after them.", "values": {"host_band_gap_eV": 0.97, "stable_charges": [0, -2], "further_charges_may_be_stable": true, "transition_levels": [{"charges": "0/-2", "above_valence_band_eV": 0.15, "below_conduction_band_eV": 0.82}], "formation_energy_with_fermi_level_at_valence_band_top_eV": {"+3": 2.3, "+2": 1.76, "0": 1.35, "-2": 1.64}, "formation_energy_with_fermi_level_in_mid_gap_eV": 0.67, "growth_for_these_energies": {"favours_the_defect": "most", "chemical_potentials_from_elements_at_0_K_eV": {"Hg": -0.32}, "in_equilibrium_with": ["the phases into which the crystal would decompose, in its place", "elemental Te", "solid HgTe from the Materials Project"]}, "opposite_growth": {"chemical_potentials_from_elements_at_0_K_eV": {"Hg": 0.0}, "in_equilibrium_with": ["the phases into which the crystal would decompose, in its place", "elemental Hg"], "adds_to_formation_energy_eV": 0.32}}, "structure": {"cell": {"a": 4.439, "c": 6.341}, "sites": [["Hg", "1a", 0, 0, 0], ["Zn", "1c", 0.5, 0.5, 0.5], ["Te", "2g", 0, 0.5, 0.2717]], "relaxed_in": "r²SCAN+rVV10", "starting_structure": "a calculated one from the Materials Project"}, "ground_state": {"method": "r²SCAN+rVV10", "program": "our DFT code", "energy_above_hull_meV_per_atom": 11, "magnetic_order": "none"}, "notes_on_the_results": {"notes": ["Charges from +4 to −2 were calculated, in a supercell of 48 atoms whose images lie 11.8 Å apart. There, at one mean-value k-point, away from Γ, VASP relaxed 24 defect structures with PBEsol, and then, with r²SCAN+rVV10, the best at each charge that the defect held. A relaxation stops, often at its first step in the second functional, once it is predicted to gain under 4 meV more in the first or 8 meV in the second, and that gain is counted. One that runs out of steps may have up to 50 meV left. The size correction (after Kumagai and Oba) uses a static permittivity of 14.2 to 17.1 by axis. Across a direct gap of only 0.54 eV that permittivity may be too large, and so the correction too small.", "Aligned by the mean electrostatic potential, HSE06's valence-band top lies 0.22 eV below r²SCAN+rVV10's, and its conduction-band bottom 0.24 eV above r²SCAN+rVV10's, whose gap is 0.51 eV with the supercell's settings. These values leave out spin–orbit coupling, which narrows the ground state's gap by 0.25 eV. Unless it is said below, a deep level stays put while those edges move, so its depth changes by that edge's shift.", "The level (0/−2) takes more than one electron at once, but there the charge −1 lies 0.06 eV higher by a hydrogen-like estimate, so near that a negative U isn't shown. No positive state was found to be stable in the gap (though the crossing (+2/0) lies only 0.20 eV inside the valence band).", "At a charge of −2, its 4 nearest Te (at first 2.81 Å away) move about 0.3 Å inwards. At a charge of 0, its 4 nearest Te (at first 2.81 Å away) move by 0.3 to 0.7 Å inwards, and two Te have formed a bond of 2.87 Å.", "At a charge of +2 it or the atoms near it can rearrange, but the best such structure that was found misses being stable by 0.41 eV where it comes nearest: its 4 nearest Te (at first 2.81 Å away) move about 0.6 Å inwards, and 4 atoms have between them formed 2 Te–Te bonds of 2.87 Å.", "These energies put the crystal 11 meV per atom above its competing phases of other formulas, which is within the functional's error, so it is taken as level with them, which narrows the chemical potentials' range or fixes them.", "With the Fermi level at the valence-band top, the formation energy is 2.75 eV at a charge of +4. By these runs that charge is never stable, and in a larger cell the defect may not keep it.", "With the Fermi level less than 0.15 eV below the conduction-band bottom its energy is below zero, so it would form until it had pushed the Fermi level back.", "The remaining notes are on the crystal's structure and ground state.", "Another structure of this formula, one built by analogy in space group I-42d, lies 8 meV per atom below the crystal."], "on_the_method": {"known_error": "This sort of defect wasn't checked systematically, but donors' levels deeper than 0.1 eV were 0.4 eV from measured ones on average, and anion vacancies' 0.6 eV; formation energies were 0.5 eV off for Schottky and Frenkel pairs, nearly all in halides, and a like calculation of neutral oxygen vacancies was 0.8 eV off."}}, "run_times": {"this_property": ["Our DFT code, r²SCAN single point, 2 runs (4 atoms): 7 s (72 k-points) and 8 s (294 k-points) on 4 vCPUs (AMD EPYC).", "Our DFT code, r²SCAN single point with band energies, 2 runs (4 atoms, 245 k-points): 7 s (bands at 3 k-points) and 15 s (bands at 100 k-points) on 4 vCPUs (AMD EPYC).", "Our DFT code, HSE06 single point (4 atoms, 108 k-points): 26 s on 16 vCPUs (Intel Xeon).", "Our DFT code, r²SCAN single point with band energies (4 atoms, 245 k-points, bands at 4 k-points): 8 s on 4 vCPUs (Intel Xeon).", "Our DFT code, r²SCAN DFPT Γ-point phonons, permittivity and Born charges with their ground state (4 atoms, 294 k-points, further k-points of its own for the field's response): 88 s on 16 vCPUs (Intel Xeon).", "pydefect, finite-size charge corrections, 23 runs: 1 to 4 s each on 4 vCPUs (AMD EPYC), summing to 48 s.", "Its runs, timed or not, include those on the perfect crystal, and any on an element, but not those behind its hull of competing phases."]}}